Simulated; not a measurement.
{"formula": "Cu2HgGeTe2Se2", "space_group": "C2", "property": "Seebeck coefficient against doping and temperature", "of": {"carriers": "holes"}, "method": {"name": "Boltzmann equation at a constant relaxation time, on HSE06's bands with spin–orbit coupling, as our own script fitted them to its levels and r²SCAN's", "program": "The DFT code and BoltzTraP2 26.3.1", "known_error": "In our tests on five undoped semimetals at 300 K, it had the wrong sign in two, and missed the measured coefficients by 8 to 79 μV/K, while it gave another, Fe₂VAl, a false gap of about 1 eV. In later tests with the DFT code on ScAs and WSi₂, whose bands overlap by over 1 eV, it had the right signs, and missed their small coefficients by up to 7 μV/K. In our tests on 16 doped crystals with gaps under 1 eV in r²SCAN, it missed 66 measured coefficients by 20 μV/K in the median, and nine in ten by under 70."}, "notes": ["BoltzTraP2 interpolated the bands from 467 k-points that symmetry leaves distinct, and misses further points near the edges by about 5 meV.", "The undoped values hang on the gap, and the coefficient above all on the assumption that electrons and holes have the same relaxation time. At 300 K they hold only for a perfect crystal, since a real one's defects can outnumber so few carriers.", "Each mass is that of one parabolic band with as many holes and the same conductivity or Seebeck coefficient. Those are of the holes alone, and count the undoped crystal's own among them.", "The values without an axis are for grains of all orientations side by side. In so low a symmetry the axes are the conductivity's principal ones, which are found anew at each doping and temperature.", "While one sign of carrier conducts, the coefficient depends on how the relaxation time changes with energy, and not on its length. The second set of values has scattering in proportion to the density of states, which in doped crystals missed measurements by more, nearly always falling short, and sometimes had the wrong sign.", "Doping only moves the Fermi level in the static crystal's bands, which is crude at 10²¹ per cm³. Phonon drag and polarons are left out, and whether the crystal can be so doped or so heated isn't calculated.", "The remaining notes are on the crystal's structure and ground state.", "r²SCAN+rVV10 puts Cu's and Ag's filled d levels too high, so such a compound's gap is typically 0.6 to 1.1 eV too narrow, and can close."], "caution": "Some of these results are doubtful; see the notes after them.", "structure": {"cell": {"a": 12.838, "b": 5.965, "c": 5.95, "beta": 116.75}, "sites": [["Cu", "4c", 0.2498, 0, 0.2773], ["Hg", "2a", 0, 0.5035, 0], ["Ge", "2b", 0, 0.0315, 0.5], ["Te", "4c", 0.1416, 0.7773, 0.8699], ["Se", "4c", 0.134, 0.2424, 0.3976]], "relaxed_in": "r²SCAN+rVV10", "starting_structure": "a calculated one from the Open Quantum Materials Database"}, "values": {"net_doping_per_cm3": [1e+18, 1e+19, 1e+20, 1e+21], "seebeck_coefficient_microvolt_per_K": {"300 K": [396, 220, 76, 37], "600 K": [290, 322, 162, 76], "900 K": [-117, 279, 229, 110]}, "seebeck_coefficient_with_scattering_by_density_of_states_microvolt_per_K": {"300 K": [249, 112, 19, 7], "600 K": [-245, 178, 72, 18], "900 K": [-207, -131, 104, 31]}, "seebeck_coefficient_by_axis_microvolt_per_K": {"best conducting": {"300 K": [391, 211, 67, 31], "600 K": [345, 310, 150, 66], "900 K": [-43, 302, 214, 97]}, "second": {"300 K": [400, 224, 78, 40], "600 K": [280, 327, 164, 80], "900 K": [-129, 276, 233, 113]}, "third": {"300 K": [402, 237, 92, 41], "600 K": [190, 347, 185, 85], "900 K": [-190, 242, 253, 122]}}, "conductivity_over_relaxation_time_1e18_per_ohm_m_s": {"300 K": [0.071, 0.66, 5.4, 42], "600 K": [0.077, 0.56, 4.9, 40], "900 K": [0.44, 0.6, 4.6, 38]}, "conductivity_over_relaxation_time_by_axis_1e18_per_ohm_m_s": {"best conducting": {"300 K": [0.11, 1.0, 7.6, 49], "600 K": [0.11, 0.82, 6.7, 47], "900 K": [0.47, 0.77, 6.0, 44]}, "second": {"300 K": [0.066, 0.62, 5.4, 42], "600 K": [0.076, 0.55, 4.9, 41], "900 K": [0.46, 0.59, 4.6, 40]}, "third": {"300 K": [0.035, 0.32, 3.3, 33], "600 K": [0.051, 0.33, 3.2, 33], "900 K": [0.4, 0.42, 3.2, 32]}}, "undoped_seebeck_coefficient_microvolt_per_K": {"300 K": -418, "600 K": -236, "900 K": -178}, "undoped_seebeck_coefficient_with_scattering_by_density_of_states_microvolt_per_K": {"300 K": -592, "600 K": -292, "900 K": -197}, "undoped_seebeck_coefficient_by_axis_microvolt_per_K": {"best conducting": {"300 K": -313, "600 K": -157, "900 K": -189}, "second": {"300 K": -438, "600 K": -248, "900 K": -130}, "third": {"300 K": -534, "600 K": -313, "900 K": -219}}, "undoped_conductivity_over_relaxation_time_1e18_per_ohm_m_s": {"300 K": 0.00094, "600 K": 0.079, "900 K": 0.49}, "undoped_conductivity_over_relaxation_time_by_axis_1e18_per_ohm_m_s": {"best conducting": {"300 K": 0.0011, "600 K": 0.084, "900 K": 0.51}, "second": {"300 K": 0.00096, "600 K": 0.081, "900 K": 0.5}, "third": {"300 K": 0.00081, "600 K": 0.073, "900 K": 0.46}}, "undoped_carriers_of_each_sign_per_cm3": {"300 K": 2100000000000000.0, "600 K": 2.6e+17, "900 K": 2.2e+18}, "fermi_level_below_the_valence_band_top_eV": {"300 K": [-0.04, 0.03, 0.15, 0.41], "600 K": [-0.16, -0.04, 0.12, 0.4], "900 K": [-0.23, -0.13, 0.07, 0.37]}, "conductivity_mass_in_electron_masses": {"300 K": [0.4, 0.42, 0.52, 0.68], "600 K": [0.49, 0.5, 0.57, 0.7], "900 K": [0.57, 0.57, 0.61, 0.73]}, "seebeck_mass_in_electron_masses": {"300 K": [0.47, 0.53, 0.57, 1.2], "600 K": [0.61, 0.62, 0.74, 1.3], "900 K": [0.79, 0.8, 0.9, 1.3]}, "highest_power_factor_over_relaxation_time_1e10_W_per_m_K2_s": {"300 K": 6.4, "600 K": 23, "900 K": 46}, "doping_at_that_power_factor_per_cm3": {"300 K": 5e+20, "600 K": 1e+21, "900 K": 1e+21}, "seebeck_coefficient_at_that_power_factor_microvolt_per_K": {"300 K": 55, "600 K": 76, "900 K": 110}, "with_a_coefficient_of_at_least_100_microvolt_per_K": {"highest_power_factor_over_relaxation_time_1e10_W_per_m_K2_s": {"300 K": 3.9, "600 K": 21}, "doping_at_that_power_factor_per_cm3": {"300 K": 3e+19, "600 K": 5e+20}, "seebeck_coefficient_at_that_power_factor_microvolt_per_K": {"300 K": 143, "600 K": 100}}, "gap_of_these_bands_eV": 0.34}, "ground_state": {"method": "r²SCAN+rVV10", "program": "dft", "energy_above_hull_meV_per_atom": 20, "magnetic_order": "none"}, "notes_on_the_results": {"notes": ["The bands are r²SCAN's, corrected by a fit to HSE06's own levels at 61 k-points. Near the edges the fit misses a point that is left out of it by about 21 meV, on average.", "The bands have a gap of 0.34 eV, against an overlap of 0.04 eV in r²SCAN with spin–orbit coupling. HSE06 was made self-consistent on a thin k-mesh, which can widen a narrow gap by about 0.05 eV.", "Within 0.3 eV of their top, the valence bands have maxima at a point near k = (0.06, 0, −0.03) (2 valleys, in one spin–orbit branch). Here k is in the reciprocal axes of the conventional cell. Near the valence band's top the fit misses one of HSE06's own levels by 64 meV, so a valley there may be only the fit's, and the holes' masses and coefficients may be well off. Valleys with a barrier of under 15 meV between them count as one. Where the coupling parts the spins, a valley that is named for a point may lie beside it.", "If the real crystal has a gap, even HSE06 may leave it too narrow or closed, since the structure was relaxed without one, which can move the bonds that set it.", "The undoped crystal's own electrons and holes change the coefficient by 10 μV/K or more up to 10¹⁸ per cm³ at 600 K and up to 10¹⁹ at 900 K, and the second set's often at heavier doping and lower temperature too. Those values, of which some even have their sign reversed, hang on the gap, and on giving electrons and holes the same relaxation time.", "The highest power factor is sought among the dopings of 10¹⁷ to 10²¹ per cm³ that give the coefficient the carriers' own sign, and leave the Fermi level within 0.5 eV of the gap. At 600 and 900 K it is still rising at one of those limits. At 300 and 600 K its coefficient is under 100 μV/K in size, so the carriers' own conduction of heat would leave a poor thermoelectric."]}, "run_times": {"this_property": ["r²SCAN single point (8 atoms, 48 k-points): 11 s on 4 vCPUs (AMD EPYC).", "r²SCAN single point (8 atoms, 432 k-points): 17 s on 16 vCPUs (AMD EPYC).", "r²SCAN single point with band energies (8 atoms, 216 k-points, bands at 282 k-points): 35 s on 16 vCPUs (AMD EPYC).", "r²SCAN single point with band energies, 2 runs (8 atoms, 216 k-points): 27 s (bands at 5 k-points) and 29 s (bands at 15 k-points) on 4 vCPUs (AMD EPYC).", "r²SCAN+SOC single point with band energies, 10 runs (8 atoms, 245 k-points): from 42 s (bands at 7 k-points) to 90 s (bands at 65 k-points) on 16 vCPUs (AMD EPYC), summing to 11 min.", "Gaussian-process model of a hybrid's correction to the bands, 5 runs: 2 to 3 s each on 4 vCPUs, summing to 13 s.", "HSE06+SOC single point with band energies, 2 runs (8 atoms, 16 k-points, light settings): 3.6 min (bands at 12 k-points) and 4.8 min (bands at 18 k-points) on 16 vCPUs (AMD EPYC).", "HSE06+SOC single point with band energies, 2 runs (8 atoms, 16 k-points, bands at 12 k-points, light settings): 2.3 to 2.5 min each on 16 vCPUs (AMD EPYC).", "BoltzTraP2, band interpolation and Boltzmann transport (8 atoms, 10 bands, 467 irreducible k-points): 22 s on 4 vCPUs (Intel Xeon).", "BoltzTraP2, band interpolation and search for valleys (8 atoms, 10 bands, 467 irreducible k-points): 19 s on 4 vCPUs (Intel Xeon).", "Together these used 6.8 vCPU-hours."]}}